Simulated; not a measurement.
{"step": "Ti(N(CH3)2)2Cl* + AlH(CH3)2Cl* → TiH(N(CH3)2)2Cl* + Al(CH3)2Cl*", "face": "γ-TiAl(110)", "about": "Part of a network of reactions for the thermal atomic layer deposition of TiAl on itself. The slab was cut from the crystal at rev-vdW-DF2's lattice (a = 2.808, c = 4.064 Å), and is 8.4 Å thick, with its lowest 57% of atoms held and Al outermost. Its indices are those of the usual four-atom cell, whose a is √2 times that one. In rev-vdW-DF2 it had the lowest surface energy, by only 1 to 3%, of 8 endings of 5 low-index faces that aren't polar, each in its smallest cell, at chemical potentials midway between those of the film's equilibria with its two neighbouring solids. In rev-vdW-DF2's tests of this slab with Cl, CO and an adatom, a finer k-mesh than the energies' moved an energy of adsorption by up to 0.02 eV (1.3%), a wider cell (where the site was the same) by 0.02 eV (1.4%), and more held layers by 0.09 eV (6.0%), where the percentages are of those energies' mean size. The film is taken to be this form of the crystal, though it may grow in another, or be amorphous. The clean slab has no moment in rev-vdW-DF2, but r²SCAN+rVV10 has a magnetic state that is 5 meV an atom lower, which isn't used.", "method": "Plane-wave PAW DFT in our DFT code. rev-vdW-DF2 made the structures and vibrations, from starts that learned potentials proposed, and r²SCAN+rVV10, optB88-vdW and RPBE are single points on those structures. optB88-vdW is close kin to rev-vdW-DF2, so their agreement shows little, and RPBE has no dispersion, so it binds large fragments too weakly. A star marks what is adsorbed. Each fragment is alone in its cell on a clean face, where a film that grows is crowded and rough. Energies are electronic, with no zero-point energy unless they say so. The slab is Al64Ti48, with its lowest 64 atoms held, in a cell of 1.83 nm² by 27.5 Å, with a dipole correction. Its k-mesh is 2×2 shifted for structures and 2×2 shifted for energies, which are extrapolated from a Gaussian smearing of 0.2 eV. Each energy had a search for lower electronic states. rev-vdW-DF2's also tested for a magnet, and the other methods have spin only where it found one. Wavenumbers are with the slab held still, so by the reduced mass the stretch of a bond to one of its atoms is too low, by up to about half where that atom is much the lighter. Reactants and products are each at their lowest found, and apart, from runs that aren't among those timed here. For a metal complex that any cycle doses, a whole silane, H2, O2, O3 and N2O, that is only among the forms in which it lands from the gas. Atoms count as bonded within 1.22 times the sum of their covalent radii plus 0.1 Å, and hollows of different stacking aren't told apart.", "search": "The learned potential PET-MAD began 18 scans and 40 guesses with the bonds half made, and refined the lowest, which it also tried at 24 other places. Another learned potential climbed from 32 copies of the lowest tops. DFT tried 1 of the lowest paths, and a lower one may exist. Moves between sites and conformers are taken to be faster than the step. One calculator jumped between all these structures, which is the likely cause of any warning on its trajectory's energy.", "known_errors": ["Against 15 barriers of small molecules on Ru, Rh, Ir and NiAl, derived from measurements (three are those of functionals that match molecular beams, one of them RPBE), the mean absolute error was 0.41 eV (46% of the mean size) in rev-vdW-DF2, 0.50 (55%) in r²SCAN+rVV10, 0.35 (39%) in optB88-vdW and 0.16 (18%) in RPBE. On average rev-vdW-DF2 put the 7 from the gas 0.56 eV (77%) too low, the 5 splittings on the surface 0.29 eV (31%) too low and the 3 recombinations 0.28 eV (22%) too high. In rev-vdW-DF2, 29 differences between them of over 0.2 eV (0.87 on average) were 58% off, and 86% had the right sign. So rev-vdW-DF2 missed our pass mark (0.2 eV and 25%, with differences under 50% off and 85% right in sign). RPBE met it. Trends between faces are barely tested. No measured case had a halogen, a precursor or a large ligand, or was on Mo or a silicide.", "In all 26 whole reactions that were checked against tabulated enthalpies (of metal halides, carbonyls and RuO₄), all four methods put the way from the gaseous precursor to the film too far uphill, by a mean 1.6 to 1.9 eV a molecule (47% to 57% of the mean size). Their spread doesn't show this error, and how it's shared among the steps is unknown.", "A random 162 steps were searched again on PET-MAD alone, about three times as hard and from another seed. In rev-vdW-DF2 its top was over 0.1 eV lower (about 14% of a typical barrier) in 24, and that much higher in 11. Only 10 of the lower ones were converged saddles that lead to the products, and those were at most 0.5 eV lower.", "As a test of the program alone, VASP made r²SCAN+rVV10 single points on the same structures for 1099 steps of smaller fragments without spin. Its barriers differed from our DFT code's by a mean 0.004 eV (0.6% of their mean size), and by at most 0.03."], "outcome": "The top is a saddle that was converged on DFT's forces, with a negative curvature along its mode. DFT relaxations from its two sides gave the structures before and after it. Those could stop at 0.05 eV/Å, so either may be a shelf and no true minimum.", "top_above_the_reactants_eV": {"rev-vdW-DF2": 0.84, "r²SCAN+rVV10": 1.07, "optB88-vdW": 0.7, "RPBE": 0.93, "range": "0.37 eV, 42% of their mean size (0.37 eV without RPBE)"}, "reaction_energy_eV": {"rev-vdW-DF2": -0.39, "r²SCAN+rVV10": -0.33, "optB88-vdW": -0.43, "RPBE": -0.41, "range": "0.10 eV, 26% of their mean size (0.10 eV without RPBE)", "signs": "agree"}, "rates": {"about": "By transition-state theory, at kT/h over the highest in free energy of the top and the two sides, with no tunnelling, diffusion or count of equivalent paths. Where two fragments meet, a constant is per site, and is to be multiplied by both coverages. The adsorbate's atoms vibrate harmonically on a rigid slab, with imaginary modes and those under 50 cm⁻¹ raised to that, which understates the entropy of what is loosely bound.", "°C": [200, 300, 400], "forward": {"rev-vdW-DF2_zero_point_change_to_the_top_eV": 0.01, "rev-vdW-DF2_prefactor_over_the_top_at_300_°C_per_s": "1.5e+12", "log10_rate_constant_per_s": {"rev-vdW-DF2": [3.1, 4.7, 5.8], "r²SCAN+rVV10": [0.7, 2.7, 4.1], "optB88-vdW": [4.6, 5.9, 6.9], "RPBE": [2.1, 3.9, 5.1], "range": [3.9, 3.2, 2.8], "range_without_RPBE": [3.9, 3.2, 2.8]}}, "backward": {"rev-vdW-DF2_zero_point_change_to_the_top_eV": 0.0, "rev-vdW-DF2_prefactor_over_the_top_at_300_°C_per_s": "1.2e+12", "log10_rate_constant_per_s": {"rev-vdW-DF2": [-1.0, 1.3, 2.9], "r²SCAN+rVV10": [-2.8, -0.2, 1.6], "optB88-vdW": [0.1, 2.2, 3.7], "RPBE": [-2.2, 0.3, 2.1], "range": [2.9, 2.4, 2.1], "range_without_RPBE": [2.9, 2.4, 2.1]}}}, "in_rev-vdW-DF2": {"apart": {"Ti(N(CH3)2)2Cl*": "Ti to 4 Al and 1 Ti; N to 1 Al (×2)", "AlH(CH3)2Cl*": "Al to 4 Al and 1 Ti; C to 1 Al (×2); H to 2 Ti", "Al(CH3)2Cl*": "Al to 4 Al and 1 Ti; C to 1 Al; Cl to 1 Al", "TiH(N(CH3)2)2Cl*": "Ti to 4 Al and 1 Ti; N to 1 Al (×2); H to 1 Al and 2 Ti"}, "along_the_path": {"before": {"eV_against_the_top_on_the_structures_mesh": -0.4, "parting_Al21–H31_Å": 1.72, "forming_Ti1–H31_Å": 3.4, "bonded": "Ti to 3 Al and 1 Ti; N to 1 Al (×2); Cl to 1 Al (×2); H to 1 Al"}, "top": {"eV_against_the_top_on_the_structures_mesh": 0.0, "parting_Al21–H31_Å": 2.19, "forming_Ti1–H31_Å": 2.11, "bonded": "Ti to 4 Al and 1 Ti; N to 1 Al (×2); Cl to 1 Al (×2); Al to 1 Al; H to 1 Al"}, "after": {"eV_against_the_top_on_the_structures_mesh": -0.68, "parting_Al21–H31_Å": 3.59, "forming_Ti1–H31_Å": 1.88, "bonded": "Ti to 4 Al and 1 Ti; N to 1 Al (×2); Cl to 1 Al (×2); Al to 3 Al and 1 Ti; C to 1 Al; H to 1 Al"}}, "at_the_top": {"bonds_to_the_slab_Å": {"Ti1–Al(s)": [2.77, 2.78, 2.96, 2.99], "Ti1–Ti(s)": [2.78], "N6–Al(s)": [1.99], "N15–Al(s)": [2.03], "Cl20–Al(s)": [2.38], "Al21–Al(s)": [2.99], "Cl30–Al(s)": [2.39], "H31–Al(s)": [1.76]}, "own_bonds_Å": {"Ti1–N6": 2.22, "C2–N6": 1.48, "N6–C7": 1.48, "Ti1–N15": 2.15, "C11–N15": 1.48, "N15–C16": 1.48, "Ti1–Cl20": 2.43, "Al21–C22": 1.97, "Al21–C26": 1.98, "Al21–Cl30": 2.37, "Ti1–H31": 2.11}, "bader_charge_e": -2.12, "bader_charges_e": {"Ti1": 1.23, "C2": 0.3, "N6": -1.35, "C7": 0.29, "C11": 0.28, "N15": -1.34, "C16": 0.31, "Cl20": -0.77, "Al21": 2.11, "C22": -0.68, "C26": -0.71, "Cl30": -0.89}, "work_function_eV": {"clean": 4.27, "with_it": 4.08}, "d_band_centre_of_the_bonded_atoms_when_clean_eV": 1.13, "largest_move_of_a_slab_atom_Å": 0.24, "wavenumbers_cm-1": "92i 40 49 67 86 90 94 106 119 124 134 138 156 160 176 180 187 194 196 205 207 216 222 233 241 247 261 275 281 316 322 351 379 411 436 525 551 560 579 613 661 683 702 808 883 891 1008 1014 1062 1068 1083 1091 1111 1119 1159 1172 1188 1194 1267 1379 1383 1390 1392 1396 1402 1405 1406 1413 1417 1426 1430 1434 1444 1459 1473 2831 2844 2898 2899 2905 2911 2914 2924 2944 2950 2964 2990 3006 3012 3032 3037 3037 3066", "structure_Å": "Ti1 0.00 0.00 1.58; C2 -2.70 -1.37 2.92; H3 -2.30 -1.38 3.95; H4 -3.80 -1.25 2.99; H5 -2.53 -2.34 2.45; N6 -2.14 -0.27 2.12; C7 -2.83 0.96 2.58; H8 -2.56 1.19 3.63; H9 -2.58 1.82 1.96; H10 -3.93 0.81 2.54; C11 2.03 -1.95 2.55; H12 2.44 -2.98 2.59; H13 2.63 -1.39 1.83; H14 2.14 -1.51 3.55; N15 0.60 -1.98 2.15; C16 -0.05 -2.95 3.06; H17 -1.00 -3.30 2.66; H18 0.60 -3.84 3.16; H19 -0.20 -2.53 4.07; Cl20 -0.07 2.27 2.46; Al21 3.68 1.75 2.70; C22 2.60 2.18 4.29; H23 3.34 2.33 5.10; H24 1.93 1.36 4.59; H25 2.01 3.09 4.20; C26 5.10 0.40 2.97; H27 4.77 -0.64 2.80; H28 5.39 0.46 4.03; H29 6.00 0.57 2.36; Cl30 4.78 3.83 2.52; H31 1.99 0.66 1.81; Ti(s) 0.08 0.08 -1.20; Al(s) 0.16 2.60 0.11; Al(s) 0.16 -2.41 0.21; Al(s) 2.41 0.92 0.13; Al(s) -2.29 -0.69 0.18; Al(s) 4.83 4.22 0.17"}}, "notes": ["Whatever has over nine atoms other than H is in a wider cell than the rest. Each energy is taken against its own cell's clean slab."], "notes_on_the_results": {"doubts": ["AlH(CH3)2Cl* is 0.19 eV higher in rev-vdW-DF2 in the lowest pose found with no bond past the usual limit."]}, "run_times": ["a search for a fragment's poses with the learned potential PET-MAD (132 atoms): 841 s on 16 vCPUs (AMD EPYC).", "a search for a step's saddles with the learned potential PET-MAD (143 atoms): 4,298 s on 16 vCPUs (Intel Xeon).", "rev-vdW-DF2 search for a saddle and its ends in our DFT code, with the learned potential PET-MAD choosing the steps (143 atoms): 1,595 s on 16 vCPUs (Intel Xeon).", "rev-vdW-DF2 relaxation of a slab in our DFT code (112 atoms): 58 s on 16 vCPUs (AMD EPYC).", "rev-vdW-DF2 single point on a slab in our DFT code, with a search for lower electronic states, 3 runs (112 to 143 atoms): 32 to 796 s each on 16 vCPUs (AMD EPYC, Intel Xeon).", "r²SCAN+rVV10 single point on a slab in our DFT code, with a search for lower electronic states, 2 runs (112 to 143 atoms): 96 to 442 s each on 16 vCPUs (AMD EPYC, Intel Xeon).", "optB88-vdW single point on a slab in our DFT code, with a search for lower electronic states, 2 runs (112 to 143 atoms): 53 to 68 s each on 16 vCPUs (AMD EPYC).", "RPBE single point on a slab in our DFT code, with a search for lower electronic states, 2 runs (112 to 143 atoms): 35 to 59 s each on 16 vCPUs (AMD EPYC).", "searches for saddles and their ends with a learned potential, and not DFT (143 atoms): 28 s on one shared H100.", "rev-vdW-DF2 force constants of an adsorbate by finite differences in our DFT code, 6 runs (143 atoms): 909 to 2,869 s each on 16 vCPUs (AMD EPYC, Intel Xeon)."]}